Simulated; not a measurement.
{"formula": "Sc0.5Zr0.5Au3", "space_group": "Pmmn", "property": "random alloy", "of": {"alloy": "Sc1-xZrxAu3", "x": 0.5}, "method": {"name": "r²SCAN on a special quasirandom cell of 64 atoms, at 0 K and without the entropy of mixing", "program": "The DFT code, and icet 4.0 for the arrangement", "known_error": "We have no test on such alloys, and in our tests on eight alloys of two metals, the mixing energy missed the measured or fitted one by 17 meV per atom on average, and by 48 in Cu–Au."}, "notes": ["Neither end member was found to have moments, and the cell was calculated without spin.", "The distances are means over each shared site's 12 nearest atoms.", "The formation energy is relative to hcp Sc (ferromagnetic in r²SCAN, unlike the real metal; the moments lower that metal by about 40 meV per Sc atom), ω-Zr (lower in r²SCAN than its usual form) and fcc Au."], "values": {"mixing_energy_meV_per_atom": -1.5, "interaction_parameter_eV_per_shared_site": -0.023, "formation_energy_eV_per_atom": -0.617, "density_g_per_cm3": 15.11, "volume_Å3_per_atom": 18.11, "volume_above_vegards_law_percent": 0.0, "mean_nearest_neighbour_distances_Å": {"Sc–Au": 2.94, "Zr–Au": 2.95}}, "structure": {"origin_choice": 2, "cell": {"a": 4.852, "b": 6.01, "c": 4.967}, "sites": [[{"Sc": 0.5, "Zr": 0.5}, "2a", 0.25, 0.25, 0.1561], ["Au", "2b", 0.25, 0.75, 0.157], ["Au", "4e", 0.25, 0.5025, 0.6619]], "relaxed_in": "r²SCAN", "starting_structure": "one between the relaxed ScAu3 and ZrAu3, both begun in the structure of ScAu3, which is a calculated one from the Materials Cloud three-dimensional crystals database, as copied in the data set Massive Atomic Diversity"}, "ground_state": {"method": "r²SCAN", "program": "dft", "energy_above_hull_meV_per_atom": 3}, "notes_on_the_results": {"notes": ["Among measured and predicted phases the hull is of ZrAu3 (Pmmn), ScAu4 (I4/m) and ScAu2 (I4/mmm), and lies 4 meV per atom below the end members in this structure, from which the mixing energy is taken.", "The mixing energy takes the end members on the cell's own k-points, and would be −1.9 meV per atom with them on their usual meshes. In our tests on small cells of metals, the k-points left errors of up to 4 meV per atom in the mixing energy.", "The structure is the supercell's average, in ScAu3's symmetry, and the atoms lie up to 0.03 Å from its sites. A learned potential took the relaxation's first steps, and DFT finished it."]}, "run_times": {"this_property": ["r²SCAN single point, 9 runs (8 atoms): from 5 s (250 k-points, light settings) to 20 s (588 k-points) on 4 vCPUs (AMD EPYC), summing to 99 s.", "r²SCAN single point, 4 runs (16 atoms, spin-polarised, light settings): from 10 s (108 k-points) to 15 s (5×5×5 k-mesh) on 16 vCPUs (AMD EPYC), summing to 50 s.", "r²SCAN relaxation, 2 runs (8 atoms, 5 steps): 7 s (256 k-points) and 13 s (588 k-points) on 16 vCPUs (AMD EPYC).", "r²SCAN single point with band energies (8 atoms, 300 k-points, bands at 270 k-points): 9 s on 16 vCPUs (AMD EPYC).", "r²SCAN single point with density of states (8 atoms, 180 k-points, 1,440-point k-mesh for the density of states): 8 s on 16 vCPUs (AMD EPYC).", "r²SCAN+SOC single point with density of states (8 atoms, 180 k-points, 1,440-point k-mesh for the density of states): 32 s on 16 vCPUs (AMD EPYC).", "The learned potential PET-MAD, first guess at the structure, which DFT may not use (8 atoms): 14 s on 4 vCPUs (AMD EPYC).", "r²SCAN single point, 10 runs (8 atoms): from 10 s (240 k-points, light settings) to 25 s (200 k-points, spin-polarised, light settings) on 4 vCPUs (AMD EPYC), summing to 2.6 min.", "r²SCAN single point, 7 runs: from 9 s (16 atoms, 108 k-points, spin-polarised, light settings) to 6.4 min (64 atoms, 96 k-points) on 16 vCPUs (AMD EPYC), summing to 8.4 min.", "r²SCAN relaxation, 2 runs: 8 s (8 atoms, 240 k-points, 5 steps) and 4.5 min (64 atoms, 36 k-points, 4 steps) on 16 vCPUs (AMD EPYC).", "r²SCAN single point with band energies (8 atoms, 300 k-points, bands at 264 k-points): 9 s on 16 vCPUs (AMD EPYC).", "The learned potential PET-MAD, relaxations of the shaken end members, with the choice of their supercell (64 atoms): 26 s on 4 vCPUs (AMD EPYC).", "icet and the learned potential PET-MAD, search for a special quasirandom structure, and its relaxation to start DFT from (64 atoms): 22 s on 4 vCPUs (AMD EPYC).", "Together these used 4.4 vCPU-hours.", "Of these, the runs added for a random alloy's supercell (methods run: r²SCAN, a learned potential) used 4.2 vCPU-hours.", "A calculation may also rest on runs that weren't added for it.", "Its runs, timed or not, include those on its pure end members."]}}